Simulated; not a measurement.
{"what": "The least recoil energy that knocks SiCl off a surface, as in sputtering and in the ion step of plasma atomic layer etching", "surface": "Si(111), with one H on each top Si atom, then modified (H replaced by Cl: 6 in the cell, or 5.2 per nm²)", "kick": "It's given to the group SiCl, led by its Si, along the outward normal. All its atoms get the same velocity, whereas a real collision usually hits one. Of a recoil of the Si alone, only 44% would be the motion of the group as a whole, so its threshold could be quite different.", "series": "Other records change the material, its ending, the modifier, its coverage, the kicked atoms or the angle.", "method": "Born–Oppenheimer molecular dynamics in plane-wave PAW DFT, with r²SCAN in VASP, a cutoff of 400 eV and no dipole correction. It has a shifted 2×2 mesh, Gaussian smearing of 0.08 eV, whose free energy it follows, and the PAW files Cl, H and Si.", "search": "The kicked atoms are given one common velocity, and the rest start still, at 0 K. Velocity Verlet moves them on VASP's forces, with no thermostat and a time step that keeps each move under about 0.1 Å. As bonds stretch, the electrons are solved again from spin-polarised starts, and a lower state is taken. A trial near the threshold then goes back to about where that state became the lower. The energy that it still gains is added to the outward motion of the kicked atoms and their ligands. A trial ends once the leading atom has turned back, or has come clear, with whatever it carries, by 2.5 Å more than the covalent radii's sum and at least 4 Å, or by 0.8 Å less once it's over the whole slab and pulled by under 0.2 eV/Å. One that does neither in 1.6 ps or 700 steps, or that nears the slab's next image, counts as not leaving. One that is clear counts as leaving if it has energy to spare. That is its kinetic energy along the normal, less the binding that remains and the numerical drift of the total energy, of which a hot molecule, or one with atoms that weren't kicked, is charged only its rise's share. The binding comes from the slab and the fragment calculated apart, each neutral and as it stands. Kicks are tried until one that takes it off and one that doesn't lie within 6%. That assumes that a stronger kick never does less, which can fail where the atom runs into others or can take them with it. Where that seemed likely, a weaker kick was tried too.", "limits": "This is one site and one direction, and counts only the first flight. What leaves is taken to be neutral, and the electrons stay in their lowest state that was found. Their total spin is free to change, which a real flight may be too quick for, and would then cost more. There are no vibrations, which would spread the threshold, and no spin–orbit coupling, which would lower it for a heavy open-shell atom. It isn't the ion energy at which sputtering begins, since an ion passes on only part of its energy, and that has to be turned outwards.", "check_against_measurements": "Three thresholds in r²SCAN were checked against electron-beam damage. A threshold's largest part is the energy to free an atom, which was checked by 24 elements' cohesive energies, without zero-point or spin–orbit terms. In r²SCAN those are a mean of 0.36 eV (6%) off, and the differences between elements 0.51 eV (25%), of which 94% have the right sign. The three thresholds meet the marks that were set beforehand, but those differences miss theirs, of 20%, so a comparison between elemental solids is rough. Si's own cohesive energy is 4.67 eV, 0.2% over its sublimation enthalpy at 298 K (CODATA, 1989). Its bonds to other elements weren't checked.", "slab": "Cl₆H₁₂Si₅₄, over 115 Å². The slab was cut from the bulk crystal, with 3 bilayers and an H-capped back. The lowest bilayer and its H are held. The modified layer is the lowest, in r²SCAN+rVV10 in our DFT code, of those that learned potentials proposed after 8,326 trial structures. A plasma leaves a layer that is less ordered, and often thicker. Its lattice is r²SCAN+rVV10's, from our DFT code. Its free atoms were relaxed in r²SCAN in VASP, to a largest force of 0.02 eV/Å.", "threshold_in_r²SCAN": {"eV": 8.63, "between_eV": [8.529, 8.998], "found": "where the spare energy vanishes, by interpolation", "the_Si_leaves_just_above_it_as": "SiCl", "ratio_to_the_frozen_removal_energy": 1.39}, "the_kicked_atoms": {"about": "In r²SCAN, before the kick. Bonds are judged by distance, up to 1.25 times the covalent radii's sum, but none is counted between a compound's cations, and only one for an H on a non-metal. Bader's charges scatter by about 0.1 e between like atoms, and divide a bond between the host's own atoms unreliably.", "kicked_mass_Da": 63.5, "depth_of_the_Si_under_the_highest_atom_Å": 2.07, "bonds_to_the_rest_Å": {"Si–Si": [2.35, 2.35, 2.35]}, "bonds_within_the_group_Å": {"Si–Cl": [2.07]}, "Bader_charges_e": {"the_kicked_Si": 0.5, "the_whole_group": -0.24, "mean_of_the_atoms_that_hold_it": {"Si": 0.06}}, "the_slab's_gap_on_these_k_points_eV": 1.42}, "frozen_removal_energy": {"about": "The energy to take the kicked atoms far away with every atom frozen, theirs and the slab's, as single points on the r²SCAN structure. The slab and the free atoms are each neutral, and each the lowest that a few starting spins led to. The other methods start from r²SCAN's electronic states, and only rVV10 has long-range dispersion. Nothing relaxes, so it's more than a desorption energy.", "eV": {"r²SCAN": 6.21, "r²SCAN+rVV10": 6.48, "PBEsol": 6.03, "RPBE": 5.21, "HSE06": 6.31}, "the_methods": "agree that it costs energy", "spread_eV": 1.27, "spread_%_of_r²SCAN's": 20.5, "moments_in_r²SCAN_μB": {"free SiCl": 1, "the slab that is left": 0.0}, "note": "A level of the slab's is partly filled, by the smearing or at only some k-points, so its moment isn't an isolated vacancy's."}, "trials_in_r²SCAN": [{"kick_eV": 8.529, "outcome": "SiCl comes clear, but would fall back", "after_fs": 170, "steps_calculated": 80, "highest_rise_of_the_group's_centre_Å": 3.39, "kinetic_energy_along_the_normal_eV": 0.14, "binding_that_remains_eV": 0.21, "spare_eV": -0.11, "gained_by_changes_of_spin_state_eV": 0.03, "drift_of_the_total_energy_%_of_the_kick": 1.2}, {"kick_eV": 8.998, "outcome": "SiCl leaves", "after_fs": 145, "steps_calculated": 69, "highest_rise_of_the_group's_centre_Å": 3.72, "kinetic_energy_along_the_normal_eV": 0.67, "binding_that_remains_eV": 0.19, "spare_eV": 0.43, "gained_by_changes_of_spin_state_eV": 0.02, "drift_of_the_total_energy_%_of_the_kick": 1.1}], "the_slowest_flight_that_left": {"about": "In r²SCAN, after the kick of 8.998 eV. The rise, the kinetic energy and the pull are along the normal, for the centre of mass of the kicked atoms with any ligands that hung on them, less any that have broken away. Their moment is that within the PAW spheres, which hold only part of it.", "columns": ["fs", "rise_Å", "kinetic_energy_eV", "the_cell's_potential_energy_eV", "pull_back_eV_per_Å", "moment_μB"], "rows": [[9.94, 0.51, 8.1, 0.86, 3.29, 0.0], [20.82, 1.02, 6.01, 2.65, 4.69, 0.0], [35.24, 1.56, 3.54, 4.7, 3.88, 0.0], [50.64, 2.01, 2.28, 5.97, 2.15, 0.17], [72.64, 2.52, 1.42, 6.8, 1.49, 0.1], [99.04, 3.01, 0.94, 7.48, 0.54, 0.16], [129.84, 3.5, 0.73, 7.05, 0.33, 0.27]], "hardest_pull_eV_per_Å": 4.72, "at_a_rise_of_Å": 1.1, "as_SiCl_comes_clear": {"angle_from_the_normal_deg": 3, "kinetic_energy_of_its_sideways_motion_eV": 0.0, "kinetic_energy_of_its_rotation_and_vibration_eV": 0.06, "kinetic_energy_of_the_slab_eV": 1.29, "largest_move_of_an_atom_of_the_slab_Å": 0.26}}, "tests_of_the_method": {"The frozen removal energy in r²SCAN on a Γ-centred 3×3 mesh": {"eV": 6.21, "difference_eV": 0.0, "difference_%": 0.0}}, "structure": {"about": "In Å, with atoms counted from 0.", "cell": [[11.531, 0.0, 0.0], [-5.766, 9.986, 0.0], [0.0, 0.0, 24.6]], "symbols": ["Si", "Si", "Si", "Si", "Si", "Si", "Si", "Si", "Si", "Si", "Si", "Si", "Si", "Si", "Si", "Si", "Si", "Si", "H", "H", "H", "H", "H", "H", "H", "H", "H", "Si", "Si", "Si", "Si", "Si", "Si", "Si", "Si", "Si", "Si", "Si", "Si", "Si", "Si", "Si", "Si", "Si", "Si", "Si", "Si", "Si", "Si", "Si", "Si", "Si", "Si", "Si", "Si", "Si", "Si", "Si", "Si", "Si", "Si", "Si", "Si", "Cl", "Cl", "H", "Cl", "Cl", "H", "Cl", "Cl", "H"], "positions": [[1.922, 7.767, 3.496], [5.766, 1.11, 3.496], [3.844, 4.438, 3.496], [5.766, 7.767, 3.496], [9.609, 1.11, 3.496], [7.687, 4.438, 3.496], [-1.922, 7.767, 3.496], [1.922, 1.11, 3.496], [0.0, 4.438, 3.496], [0.0, 6.658, 4.28], [3.844, 0.0, 4.28], [1.922, 3.329, 4.28], [3.844, 6.658, 4.28], [7.687, 0.0, 4.28], [5.766, 3.329, 4.28], [-3.844, 6.658, 4.28], [0.0, 0.0, 4.28], [-1.922, 3.329, 4.28], [1.922, 7.767, 2.0], [5.766, 1.11, 2.0], [3.844, 4.438, 2.0], [5.766, 7.767, 2.0], [9.609, 1.11, 2.0], [7.687, 4.438, 2.0], [-1.922, 7.767, 2.0], [1.922, 1.11, 2.0], [0.0, 4.438, 2.0], [3.842, 6.658, 6.629], [7.687, 0.001, 6.629], [5.765, 3.33, 6.629], [-3.844, 6.658, 6.629], [-5.766, 9.988, 6.629], [-1.923, 3.329, 6.629], [-0.001, 6.659, 6.629], [3.843, 0.001, 6.629], [1.922, 3.329, 6.629], [1.921, 5.548, 7.415], [0.0, 8.878, 7.415], [3.844, 2.22, 7.415], [5.765, 5.549, 7.415], [3.844, 8.877, 7.415], [7.686, 2.22, 7.415], [-1.922, 5.548, 7.415], [-3.845, 8.877, 7.415], [0.0, 2.22, 7.415], [5.765, 5.561, 9.769], [3.853, 8.872, 9.769], [7.676, 2.214, 9.77], [-1.912, 5.543, 9.769], [-3.855, 8.872, 9.769], [-0.001, 2.232, 9.769], [1.91, 5.543, 9.769], [-0.001, 8.89, 9.769], [3.853, 2.214, 9.769], [3.843, 4.439, 10.52], [1.921, 7.768, 10.52], [5.765, 1.11, 10.568], [7.687, 4.439, 10.52], [5.765, 7.768, 10.568], [9.609, 1.11, 10.52], [-0.001, 4.439, 10.569], [-1.922, 7.768, 10.519], [1.921, 1.11, 10.52], [3.843, -2.217, 12.589], [-1.922, 1.111, 12.589], [-0.001, 4.44, 12.056], [7.687, 4.44, 12.589], [3.843, 4.44, 12.589], [5.765, 7.768, 12.057], [1.922, 7.769, 12.589], [7.687, 11.098, 12.589], [5.764, 1.111, 12.057]], "held_atoms": [0, 1, 2, 3, 4, 5, 6, 7, 8, 9, 10, 11, 12, 13, 14, 15, 16, 17, 18, 19, 20, 21, 22, 23, 24, 25, 26], "kicked_atoms": [54, 67], "direction_of_the_kick": [0, 0, 1], "moves_of_over_0.2_Å_by_the_end_of_the_trial_at_8.998_eV": {"Si 45": [-0.19, -0.04, 0.17], "Si 51": [0.15, -0.11, 0.16], "Si 53": [0.0, 0.17, 0.17], "Si 54": [-0.17, 0.09, 3.53], "Si 55": [0.09, -0.08, 0.18], "Si 57": [-0.13, 0.0, 0.16], "Cl 67": [0.02, -0.01, 3.88], "Cl 69": [0.06, 0.12, 0.15]}}, "run_times": ["r²SCAN relaxation in VASP (72 atoms): 302 s on 32 vCPUs (AMD EPYC).", "single point in VASP (r²SCAN), 6 runs (70 to 72 atoms): 73 to 342 s each on 32 vCPUs (AMD EPYC).", "single points of a free atom or molecule in VASP, in several spin states (r²SCAN), 3 runs (2 atoms): 44 to 46 s each on 16 vCPUs (AMD EPYC, Intel Xeon).", "a leg of a r²SCAN trajectory in VASP, 4 runs (72 atoms): 1,118 to 4,653 s each on 32 vCPUs (AMD EPYC).", "single points in VASP (r²SCAN, r²SCAN+rVV10, PBEsol, RPBE), 2 runs (70 to 72 atoms): 192 to 292 s each on 32 vCPUs (AMD EPYC).", "single points of a free atom or molecule in VASP, in several spin states (r²SCAN, r²SCAN+rVV10, PBEsol, RPBE) (2 atoms): 53 s on 16 vCPUs (Intel Xeon).", "r²SCAN single point in VASP, with Bader's charges by critic2 (72 atoms): 103 s on 32 vCPUs (AMD EPYC).", "single points in VASP (r²SCAN, HSE06), 2 runs (70 to 72 atoms): 562 to 683 s each on 32 vCPUs (AMD EPYC, Intel Xeon).", "single points of a free atom or molecule in VASP, in several spin states (r²SCAN, HSE06) (2 atoms): 82 s on 16 vCPUs (AMD EPYC)."]}